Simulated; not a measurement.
{"material": "amorphous SiO₂/largely crystalline HfO₂ with an oxide layer of Ba, at 3.6×10¹⁴ cations/cm²", "family": "thinner and thicker dipole layers between amorphous silica and largely crystalline hafnia", "design": {"dopant": "Ba", "codopant": null, "share": 50, "cations": 4}, "added_cations_1e14_per_cm2": {"Ba": 3.63}, "method": "Learned potentials made this structure. NEP89 quenched the two films, and PET-MAD relaxed them, and then, with every mass set to 25 u, melted the middle of the stack at 5000 K, held it at 3200 K for 4.5 ps, cooled it to 1400 K in 9 ps and then to 100 K, and relaxed it. r²SCAN at 500 eV (PAW, Γ point, dipole correction) then relaxed it for up to 12 steps, towards 0.12 eV/Å. Atoms tagged 0 stayed where the potentials put them, and those tagged 2 moved as one body. The undoped stacks' and crystalline oxides' values were calculated beforehand in the DFT code, with the same PAW files. A threshold shift is the vacuum step of a blank, which is the same stack with a layer of HfO₂, less this stack's. The blank's layer has as many cations as this one. What HSE06 adds to the blank is taken from a blank with eight. No cell was tested for whether bonds still join the silica to the hafnia.", "check_against_measurements": "At this dose the method failed its check. With La, Al and Y, mean shifts from the blank were 0.165 V off, where predicting no shift gives 0.166, though the three came out in the measured order. From the stack with no layer, which wasn't the check's zero, they were 0.05 V off. The measured values were interpolated or scaled from other doses, and the other elements and quantities are unchecked at this one. No measured shift was compared for Ba.", "limits": "There is no silicon channel, gate metal or fixed charge, and the layer was put at the interface by hand. The potentials have no explicit long-range electrostatics. PET-MAD's energies favour large dipoles more than r²SCAN's do, so it probably exaggerates differences between layers. The slab's free faces can set its gap. The melt's height is fixed by an assumed volume for each oxide, which the added thickness mostly repeats.", "note": "This is one small glass. Its step scatters from glass to glass by 0.6 to 1.2 V, depending on the layer, so only the mean of many is a prediction. A state's shares are as the DFT code divides it among the atoms, and another division would give other shares.", "zero_of_the_shifts": "The blank only adds HfO₂ to HfO₂, which should shift nothing, yet its vacuum step lies 0.21 ± 0.05 V from that of the stack with no layer, for an unknown cause. So the zero of these shifts is unsure by about that much, and those from the blank were mostly more negative than the measured ones.", "threshold_shift_of_all_cells_V": {"mean": -0.871, "standard_error": 0.087, "cells": 127, "mean_from_the_stack_with_no_layer": -0.658}, "r2SCAN": {"vacuum_step_hafnia_less_silica_eV": -0.36, "slab_gap_eV": 4.433, "highest_filled_state_shares": {"Si": 0.0, "O": 0.95, "Hf": 0.05, "Ba": 0.0}, "lowest_empty_state_shares": {"Si": 0.03, "O": 0.46, "Hf": 0.48, "Ba": 0.03}, "threshold_shift_V": -0.822, "largest_force_left_eV_per_angstrom": 0.101, "dopants": {"Ba": {"effective_coordination_number": 5.21, "oxygen_bond_angstrom": 2.737, "share_of_its_oxygens_on_Si": 0.67, "share_of_its_oxygens_on_Hf": 0.52}}, "Si_O_Si_bridges": 43, "oxygens_on_one_Si": 10, "O_O_bonds": 0}, "structure_from_the_learned_potentials": {"cell_angstrom": [10.5, 10.5, 28.0], "elements": "Si Si O O O Si O Si Si O O Si O O Si O O O O O O Si O O Si Si Si Si O O O Si O O O O Si O Si O O O O O Si O O O Si O O Si O Si O O Si O O O Si O Si O O O O O Si O Si O O O O Hf O Hf O Hf O O Hf O Hf Hf O O Hf O O O Hf O Hf O Hf O O O Hf O Hf O Hf Hf O Hf O O O O O O O O O O O O Hf O O O O Hf Hf O O Hf O O O Hf Hf Hf O Hf O O Hf O O O O Ba O O Ba Ba Ba O", "tags": "01101100010001111011011010111101100111011111110010010011101000001100010021211111222212222112121221111122111221211121212122121212122221222111221111111111", "positions_angstrom": [[5.265, 9.789, 6.135], [7.508, 5.778, 9.148], [0.384, 3.915, 13.909], [4.364, 3.748, 6.54], [8.663, 5.422, 10.273], [1.112, 4.446, 12.598], [2.082, 4.79, 7.19], [4.171, 7.804, 8.148], [0.012, 1.104, 6.862], [2.756, 0.626, 9.871], [4.382, 6.175, 7.867], [0.307, 8.926, 5.87], [2.952, 1.602, 7.345], [3.733, 0.037, 16.625], [9.167, 8.759, 11.283], [7.643, 4.622, 14.121], [6.274, 5.859, 12.343], [5.263, 8.869, 7.512], [0.188, 4.099, 11.278], [8.803, 10.24, 11.71], [6.665, 4.502, 8.66], [3.911, 8.487, 11.246], [1.716, 2.912, 9.1], [0.81, 10.486, 5.973], [3.77, 9.576, 15.194], [8.231, 9.89, 6.107], [1.176, 7.17, 11.64], [6.585, 7.154, 11.505], [2.678, 4.165, 12.317], [3.54, 9.903, 11.866], [0.596, 0.721, 8.36], [6.125, 5.071, 13.766], [3.917, 0.513, 14.326], [3.448, 6.298, 5.499], [4.139, 8.991, 5.209], [7.998, 7.814, 11.938], [2.785, 0.81, 11.523], [7.151, 2.538, 10.452], [2.056, 1.378, 8.678], [2.745, 7.481, 11.744], [9.255, 8.411, 9.684], [10.482, 9.379, 16.982], [6.549, 6.85, 9.912], [5.107, 3.852, 13.293], [10.241, 5.159, 10.113], [3.922, 1.914, 11.902], [1.498, 8.148, 5.079], [10.365, 4.466, 8.666], [3.808, 1.505, 15.632], [6.758, 9.815, 5.448], [2.825, 8.132, 7.29], [6.031, 3.29, 9.641], [8.307, 6.558, 7.959], [2.994, 7.885, 5.682], [3.969, 8.236, 9.665], [1.342, 1.06, 12.112], [4.167, 3.501, 12.013], [8.932, 0.849, 6.499], [0.168, 8.404, 11.883], [9.318, 9.075, 5.181], [3.603, 5.219, 6.76], [0.397, 2.699, 6.751], [4.455, 2.186, 7.146], [5.073, 0.924, 6.309], [4.843, 3.96, 10.602], [0.734, 6.432, 10.243], [5.297, 2.321, 8.545], [10.45, 8.149, 7.288], [1.056, 3.74, 7.86], [5.41, 8.24, 11.835], [9.045, 8.014, 8.118], [8.076, 9.159, 7.54], [2.063, 5.55, 22.861], [3.978, 7.265, 17.025], [9.059, 5.55, 22.858], [9.257, 2.894, 17.738], [9.241, 6.822, 18.43], [3.887, 5.984, 18.665], [0.61, 1.87, 18.087], [7.264, 10.217, 18.684], [9.052, 2.74, 22.917], [2.058, 0.299, 22.867], [0.31, 1.591, 22.495], [0.314, 0.338, 20.912], [0.149, 10.443, 18.625], [9.066, 9.428, 21.398], [9.064, 0.301, 22.869], [0.309, 3.064, 21.109], [3.811, 6.839, 22.494], [5.434, 5.992, 14.895], [7.634, 6.335, 16.546], [5.561, 7.989, 22.921], [7.536, 5.641, 18.57], [5.556, 0.299, 22.854], [9.371, 4.679, 15.05], [7.319, 0.332, 20.911], [2.062, 4.177, 21.39], [9.174, 4.315, 19.272], [1.993, 4.321, 19.309], [5.914, 1.256, 18.423], [5.429, 3.07, 17.774], [5.43, 9.447, 19.293], [9.056, 4.175, 21.392], [7.297, 5.586, 20.911], [0.4, 5.779, 18.84], [3.916, 0.184, 18.789], [3.727, 4.512, 17.26], [5.554, 4.179, 21.394], [2.063, 2.741, 22.918], [10.104, 6.506, 15.472], [2.061, 7.992, 22.919], [9.245, 2.858, 15.8], [2.42, 8.843, 14.856], [8.697, 1.067, 18.137], [7.316, 8.31, 21.109], [3.548, 2.1, 18.388], [5.556, 5.547, 22.872], [9.05, 9.432, 19.357], [3.799, 0.33, 20.906], [0.388, 4.471, 17.172], [5.562, 9.421, 21.39], [5.554, 2.74, 22.918], [5.19, 8.835, 15.064], [3.812, 8.306, 21.101], [8.729, 9.097, 14.77], [3.806, 1.59, 22.487], [2.06, 3.23, 17.598], [3.808, 3.054, 21.093], [5.456, 4.399, 19.296], [7.31, 6.839, 22.495], [0.314, 8.31, 21.099], [0.316, 5.587, 20.906], [7.304, 3.06, 21.099], [9.066, 8.027, 16.365], [0.314, 6.843, 22.489], [2.063, 9.427, 21.392], [3.815, 5.583, 20.91], [5.853, 7.381, 16.42], [5.135, 2.334, 15.883], [2.014, 6.818, 18.612], [7.307, 1.593, 22.49], [9.066, 7.989, 22.921], [5.865, 6.738, 18.459], [7.335, 3.822, 17.552], [2.418, 2.284, 15.76], [6.816, 10.265, 13.567], [2.079, 9.897, 19.161], [0.974, 6.07, 12.806], [9.484, 1.774, 10.509], [2.355, 6.332, 15.341], [0.421, 0.078, 14.434], [7.214, 8.934, 17.13]]}, "structure_after_r2SCAN": {"cell_angstrom": [10.5, 10.5, 28.0], "elements": "Si Si O O O Si O Si Si O O Si O O Si O O O O O O Si O O Si Si Si Si O O O Si O O O O Si O Si O O O O O Si O O O Si O O Si O Si O O Si O O O Si O Si O O O O O Si O Si O O O O Hf O Hf O Hf O O Hf O Hf Hf O O Hf O O O Hf O Hf O Hf O O O Hf O Hf O Hf Hf O Hf O O O O O O O O O O O O Hf O O O O Hf Hf O O Hf O O O Hf Hf Hf O Hf O O Hf O O O O Ba O O Ba Ba Ba O", "tags": "01101100010001111011011010111101100111011111110010010011101000001100010021211111222212222112121221111122111221211121212122121212122221222111221111111111", "positions_angstrom": [[5.265, 9.789, 6.135], [7.541, 5.748, 9.166], [0.46, 3.51, 13.864], [4.364, 3.748, 6.54], [8.681, 5.353, 10.291], [1.153, 4.17, 12.606], [2.082, 4.79, 7.19], [4.171, 7.804, 8.148], [0.012, 1.104, 6.862], [2.765, 0.554, 9.813], [4.382, 6.175, 7.867], [0.307, 8.926, 5.87], [2.952, 1.602, 7.345], [4.091, -0.903, 16.583], [9.226, 8.58, 11.361], [7.873, 4.033, 13.863], [6.386, 5.667, 12.435], [5.263, 8.869, 7.512], [0.215, 3.93, 11.261], [8.932, 10.023, 11.955], [6.665, 4.502, 8.66], [3.915, 8.281, 11.276], [1.742, 2.914, 9.092], [0.81, 10.486, 5.973], [4.229, 8.638, 15.155], [8.231, 9.89, 6.107], [1.241, 6.907, 11.704], [6.606, 6.992, 11.596], [2.743, 3.914, 12.359], [3.343, 9.652, 11.83], [0.596, 0.721, 8.36], [6.358, 4.579, 13.654], [4.396, -0.426, 14.286], [3.448, 6.298, 5.499], [4.139, 8.991, 5.209], [8.032, 7.651, 11.996], [2.756, 0.617, 11.462], [7.217, 2.538, 10.395], [2.056, 1.378, 8.678], [2.813, 7.183, 11.706], [9.265, 8.379, 9.718], [11.035, 8.378, 17.048], [6.572, 6.762, 9.988], [5.261, 3.463, 13.172], [10.246, 5.034, 10.152], [3.934, 1.657, 11.868], [1.498, 8.148, 5.079], [10.365, 4.466, 8.666], [4.206, 0.547, 15.592], [6.758, 9.815, 5.448], [2.825, 8.132, 7.29], [6.061, 3.267, 9.624], [8.307, 6.558, 7.959], [2.994, 7.885, 5.682], [4.016, 8.179, 9.677], [1.329, 0.876, 12.081], [4.204, 3.237, 11.972], [8.932, 0.849, 6.499], [0.228, 8.151, 11.952], [9.318, 9.075, 5.181], [3.603, 5.219, 6.76], [0.397, 2.699, 6.751], [4.455, 2.186, 7.146], [5.073, 0.924, 6.309], [4.826, 3.826, 10.591], [0.763, 6.275, 10.282], [5.297, 2.321, 8.545], [10.45, 8.149, 7.288], [1.056, 3.74, 7.86], [5.384, 8.029, 11.922], [9.045, 8.014, 8.118], [8.076, 9.159, 7.54], [2.436, 4.456, 22.859], [4.375, 6.356, 17.139], [9.432, 4.456, 22.856], [9.621, 1.905, 17.611], [9.584, 5.759, 18.524], [4.271, 4.964, 18.692], [0.97, 0.858, 17.97], [7.652, 9.258, 18.73], [9.425, 1.646, 22.915], [2.431, -0.795, 22.865], [0.683, 0.497, 22.493], [0.687, -0.756, 20.91], [0.564, 9.476, 18.651], [9.438, 8.335, 21.396], [9.437, -0.793, 22.867], [0.682, 1.97, 21.107], [4.184, 5.746, 22.491], [5.746, 5.229, 14.985], [8.075, 5.296, 16.495], [5.933, 6.896, 22.918], [7.92, 4.578, 18.637], [5.929, -0.795, 22.852], [9.4, 4.041, 15.13], [7.692, -0.762, 20.909], [2.435, 3.083, 21.388], [9.548, 3.204, 19.257], [2.344, 3.23, 19.311], [6.266, 0.251, 18.435], [5.775, 2.062, 17.784], [5.814, 8.42, 19.279], [9.429, 3.081, 21.39], [7.67, 4.492, 20.909], [0.758, 4.704, 18.851], [4.292, -0.846, 18.779], [4.111, 3.519, 17.266], [5.927, 3.086, 21.392], [2.436, 1.648, 22.916], [10.488, 5.695, 15.572], [2.434, 6.898, 22.917], [9.425, 2.108, 15.678], [2.9, 7.906, 14.748], [9.05, 0.06, 17.998], [7.688, 7.216, 21.106], [3.898, 1.07, 18.349], [5.929, 4.454, 22.87], [9.445, 8.452, 19.34], [4.172, -0.764, 20.904], [0.75, 3.45, 17.176], [5.935, 8.327, 21.388], [5.926, 1.646, 22.916], [5.684, 7.972, 15.18], [4.185, 7.212, 21.099], [9.264, 8.366, 14.916], [4.179, 0.496, 22.485], [2.43, 2.235, 17.564], [4.181, 1.96, 21.091], [5.811, 3.353, 19.311], [7.683, 5.745, 22.493], [0.687, 7.216, 21.096], [0.688, 4.493, 20.904], [7.676, 1.966, 21.097], [9.524, 7.204, 16.451], [0.687, 5.75, 22.487], [2.436, 8.334, 21.39], [4.188, 4.489, 20.908], [6.25, 6.454, 16.518], [5.558, 1.345, 15.856], [2.376, 5.733, 18.602], [7.679, 0.499, 22.487], [9.439, 6.896, 22.919], [6.279, 5.686, 18.495], [7.675, 2.809, 17.57], [2.818, 1.33, 15.691], [7.358, 9.82, 14.191], [2.467, 8.872, 19.173], [1.04, 5.794, 12.852], [9.462, 1.595, 10.734], [2.656, 5.458, 15.444], [0.93, -0.733, 14.332], [7.638, 7.953, 17.177]]}, "run_times": ["melt and quench of 2 cells with the learned potential PET-MAD, 64 runs (152 atoms): 2,449 to 5,325 s each on 4 vCPUs (AMD EPYC, Intel Xeon).", "r²SCAN relaxation, 127 runs (152 atoms): 85 to 1,193 s each on 16 vCPUs (AMD EPYC, Intel Xeon).", "HSE06 single point, 4 runs (152 atoms): 328 to 542 s each on 16 vCPUs (AMD EPYC)."]}